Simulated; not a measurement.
{"material": "amorphous Hf₅₇Al₂₄Mg₁₉ oxide", "nominal_atomic_percent": {"Al": 8.92, "Hf": 21.19, "Mg": 7.06, "O": 62.83}, "how_its_cells_were_made": "The learned potential PET-MAD-S 1.6 cooled 6 melts of about 100 atoms (starting temperature 3900 to 4400 K) at 87 to 97 K/ps, with its pressure corrected to DFT's, to 45% of their starting temperature, and then to 300 K in a few ps. VASP, in r²SCAN+rVV10 without spin, then relaxed each glass's atoms and volume at 0 K. Springs kept the hot anions from pairing. So fast a quench leaves more disorder than a real glass has, and the composition may really crystallise or unmix.", "cell": "Number 6 of 6. One cell's values scatter about the glass's.", "atoms_in_the_cell": {"Al": 10, "Hf": 21, "Mg": 7, "O": 64}, "structure": {"method": "A learned potential's quench, last relaxed in r²SCAN+rVV10 by our DFT code.", "cubic_cell_side_angstrom": 10.573, "positions_angstrom": {"Al": [[5.25, 7.12, 0.67], [3.46, 7.94, 5.03], [10.52, 5.88, 2.5], [1.37, 1.1, 1.79], [3.9, 2.2, 3.24], [0.43, 6.24, 10.06], [2.93, 6.53, 2.82], [7.68, 2.99, 9.59], [5.47, 1.93, 0.37], [9.92, 1.02, 9.59]], "Hf": [[2.48, 8.4, 9.59], [4.23, 9.77, 2.0], [7.11, 9.88, 0.26], [5.73, 8.0, 7.67], [9.61, 8.6, 8.11], [10.05, 9.37, 1.15], [2.5, 1.35, 9.65], [6.01, 4.47, 2.02], [0.7, 3.61, 7.92], [5.32, 5.3, 5.46], [2.19, 9.92, 6.76], [5.7, 4.71, 8.78], [3.37, 2.69, 6.3], [0.1, 9.03, 4.24], [8.43, 1.39, 3.16], [6.13, 0.76, 8.06], [0.98, 5.68, 5.28], [8.45, 4.63, 4.2], [0.52, 2.23, 4.41], [2.68, 4.54, 0.47], [8.37, 5.68, 7.36]], "Mg": [[8.25, 6.31, 10.48], [8.15, 10.3, 5.83], [10.42, 3.45, 0.79], [7.67, 7.54, 2.37], [8.04, 2.72, 6.56], [3.04, 5.79, 8.14], [5.33, 0.07, 5.17]], "O": [[4.33, 0.53, 3.54], [1.37, 3.58, 5.77], [0.92, 9.98, 2.59], [5.02, 7.27, 5.66], [2.16, 2.03, 3.2], [7.84, 7.69, 7.68], [2.92, 10.25, 8.65], [3.82, 9.52, 5.8], [6.61, 2.96, 8.11], [2.92, 0.35, 0.99], [1.88, 1.1, 5.81], [7.79, 4.87, 9.22], [6.35, 5.44, 3.73], [0.72, 7.07, 3.61], [6.32, 9.7, 6.65], [6.01, 9.52, 9.16], [0.58, 1.54, 8.46], [9.26, 2.55, 10.12], [9.07, 2.74, 4.8], [7.27, 4.41, 5.84], [4.22, 5.81, 1.66], [8.52, 0.22, 1.49], [4.48, 1.64, 9.55], [1.01, 8.77, 8.1], [9.53, 5.91, 5.69], [3.53, 8.17, 3.23], [9.94, 0.48, 4.44], [4.24, 4.48, 7.02], [5.68, 6.74, 9.54], [6.01, 8.54, 1.62], [0.61, 8.04, 0.12], [1.7, 8.3, 5.51], [8.02, 0.96, 7.33], [6.26, 5.95, 7.25], [4.8, 1.4, 6.62], [7.57, 3.27, 2.7], [9.21, 8.7, 2.98], [6.33, 3.54, 0.13], [7.13, 0.51, 4.33], [8.37, 8.2, 0.54], [9.69, 9.09, 6.15], [3.81, 8.3, 0.5], [4.52, 2.95, 1.73], [1.85, 2.68, 0.64], [9.39, 3.83, 7.46], [9.96, 5.55, 0.81], [4.33, 3.37, 4.54], [3.04, 6.03, 4.58], [1.72, 5.57, 1.92], [3.96, 4.56, 9.62], [0.52, 0.45, 0.25], [7.01, 1.26, 9.94], [10.38, 2.09, 2.38], [3.65, 7.7, 8.06], [5.7, 0.44, 1.28], [1.36, 5.53, 7.25], [9.11, 10.02, 9.48], [6.74, 6.09, 1.17], [0.08, 4.48, 3.73], [2.22, 6.37, 9.88], [9.78, 6.63, 8.81], [0.88, 4.42, 9.76], [8.81, 6.1, 2.96], [2.62, 2.79, 8.14]]}}, "density": {"method": "The volume that VASP's r²SCAN+rVV10 gave after the learned potential's quench.", "known_error": "It was 4% from the measured density (root mean square) in 45 oxide glasses and dense films.", "g_per_cm3": 7.32}, "thermal_conductivity": {"method": "Calculated by the harmonic theory of Allen and Feldman, in r²SCAN+rVV10 without spin, by our plane-wave PAW DFT code. That relaxed the cell's atoms again at its volume, to 0.003 eV/Å, and found its force constants by perturbation theory, at 500 eV and Γ. They were interpolated to 4×4×4 wavevectors, with the long-ranged forces of the Born charges. A mode's diffusivity sums its couplings to the others by the heat flux, and we gave that sum's delta function a Gaussian's standard deviation of 1.2 meV, which is four spacings of the lower half of the modes. The modes have Bose–Einstein statistics, and the structure is frozen at every temperature. Anharmonicity, the long free paths of sound waves, any electrons' heat and a film's interfaces are left out.", "known_error": "It usually reads low, and it failed its check on films. For about 55 bulk oxide glasses at room temperature, it gave a median 0.8 of the measured value, and 0.65 to 1.1 for eight in ten. About a quarter of those were measured as diffusivities, which we multiplied by our own heat capacities. For 19 oxide and nitride films the median was 0.8 too, but that range was 0.5 to 1.6, and it predicted the changes between one laboratory's films no better than assuming none. In–Zn and In–Ga–Zn oxides read 0.45 to 0.75, and no oxide of Hf or Zr could be checked. Other temperatures are nearly unchecked, and the cold values can be much lower still, as Si₃N₄'s was at 100 K.", "at_300_k_w_per_m_k": 0.927, "along_x_y_and_z_at_300_k_w_per_m_k": [0.961, 0.893, 0.929], "by_temperature_w_per_m_k": {"100 K": 0.384, "150 K": 0.574, "200 K": 0.728, "250 K": 0.843, "300 K": 0.927, "400 K": 1.03, "500 K": 1.1, "600 K": 1.13}}, "dielectric_response": {"method": "Perturbation theory in r²SCAN+rVV10 by our DFT code, on a shifted 2×2×2 mesh, with the ions' part from the harmonic modes at Γ. One soft mode can dominate that part in a cell.", "known_error": "These weren't themselves checked against measurements. In 356 oxide cells both constants were a median 2% above those of a method in VASP, whose static constant erred by about 25% against measured oxides. That one was 1.6 to 1.8 times too high for five of nine films with much La or Zr, and only 0.4 to 0.6 of the four highest measured constants, those of Nb₂O₅, SrTa₂O₆, LaLuO₃ and a bismuth borate.", "electronic_dielectric_constant": 3.83, "static_dielectric_constant": 16.5, "mean_born_charges_e": {"Al": 2.95, "Hf": 4.81, "Mg": 2.15, "O": -2.27}}, "run_times": ["r²SCAN+rVV10 relaxation, perturbation theory with a field and Allen–Feldman sums in our DFT code (102 atoms): 676 s on 16 vCPUs (AMD EPYC)."]}